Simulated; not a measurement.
{"title": "HF breaking the C–C back bond of (*C)₃CH, on diamond(111), with one H on each top C atom", "sort": "cleavage of a back bond", "process": "chemical etching, by neutral molecules or atoms in a vacuum, with no ions, light or solvent", "equation": "(*C)₃CH + HF(g) → (*C)₂CHF + *CH", "notation": "A star marks an atom that is bound to the rest of the solid, a dot a dangling bond, and (g) one molecule or atom in the gas.", "surface": "diamond(111), with one H on each top C atom.", "molecules": ["HF, hydrogen fluoride"], "series": [{"series": "A molecule breaks one of a surface atom's bonds (the proton's relay: none; the surface: diamond(111), with one H on each top C atom; the site: 1; the bond: to *C (a back bond); the atom's end groups: H; the atom's bonds to the solid: 3)", "what_changes": "the etchant", "here": "HF"}, {"series": "A molecule breaks one of a surface atom's bonds (the etchant: HF; the proton's relay: none; the atom's end groups: H; the atom's bonds to the solid: 3; the kind of bond: one to the solid)", "what_changes": "the surface and its site, and where an atom has unlike bonds the one that breaks", "here": "diamond(111), with one H on each top C atom; site 1; (*C)₃CH; bond to *C (a back bond)"}], "method": {"slab": "The slab was cut from the bulk crystal, with 3 bilayers and an H-capped back. The lowest bilayer and its H are held. For this record DFT relaxed all but the 48 held atoms of the slab's 128 (C₉₆H₃₂), in a periodic cell of 10.06 by 10.06 Å at 120° (0.88 nm²) that is 25 Å high. The cell's sides and the held atoms' places were set beforehand, with our DFT code, another plane-wave PAW code.", "dft": "Plane-wave PAW DFT in VASP 6.6.1, with a cutoff of 500 eV, a 2×2 mesh of k-points shifted from Γ by 0.5 and 0.5 of a step, Gaussian smearing of 0.01 eV and a dipole correction. Each gas is one molecule in a box, at the same cutoff. The PAW datasets are VASP's C_GW_new, F_GW_new and H_GW, whose projectors are applied in real space on slabs. Structures were converged on r²SCAN+rVV10's own forces, to 0.03 eV/Å unless a doubt says otherwise, by our optimiser, in which a learned potential only chooses the next point. Each energy is then a single point from a fresh start, with its total moment held at a whole number. Where a closed shell on a slab had orbitals that polarise easily, or a narrow gap, a start with opposed moments was tried too, and a triplet if that won, if the gap was narrow or, in r²SCAN+rVV10, if one atom had filled and empty levels close together. A molecule with a small gap was tried at other total moments. Other methods began from r²SCAN+rVV10's moments, and on a slab kept an open shell's total. The lowest state is given, and that search can miss a lower one. The values in HSE06-D3(BJ), rev-vdW-DF2 and RPBE are such single points on r²SCAN+rVV10's structures, and not those methods' own minima or saddles. RPBE has no dispersion term, so can put a state that dispersion binds, as it does a large adsorbed molecule, far too high. Short launches in RPBE start each run, seed its spins, and print the charges of r²SCAN+rVV10's orbitals, which they then hold still. Their energies and forces, of which VASP can warn, aren't used. HSE06's exact exchange is on VASP's coarser grid (PRECFOCK = Fast), which by an estimate puts about 1% of such cases off by 0.02 to 0.05 eV, or over 10% of a small value.", "search": "Paths were searched with the potential PET-MAD (PET-MAD-S 1.6, learned from r²SCAN without spin), with D3(BJ) added. From 3 choices of reacting atoms it relaxed 101 poses with the bonds half made, tried to climb from 7 of them to saddles, and drove the bonds from 26 other starts, and found 8 paths, repeats included. 2 of the lowest paths were then tried in DFT. The record gives one that runs downhill from the gas if there is one, and otherwise the lowest, preferring those without side reactions. Each saddle has a negative curvature in DFT, and was followed down on both sides. A lower path, or another reaction altogether, may exist. Any barrier between the gas and the path's start wasn't searched for in DFT. Beside those counts, a second search from 28 new starts, with another learned potential, offered DFT one further path. The lowest product was also sought by a second search, from new starts.", "clusters": "A value “on a cluster” is the slab's in HSE06-D3(BJ), plus the named method's less HSE06-D3(BJ)'s on C7H17F, which is cut from each structure around the reacting atoms, with H on its 13 cut bonds. A gas is its own cluster. Those runs are PySCF's, all-electron and scalar-relativistic (X2C), with density fitting and no counterpoise correction. The functionals are in x2c-TZVPPall with added diffuse functions, and the VV10 and rVV10 terms are evaluated on densities that were converged without them. CCSD(T) is on restricted Hartree–Fock orbitals in x2c-TZVPPall, with a frozen core, and without the empty natural orbitals that MP2 and HSE06 hardly fill. MP2 adds those orbitals and the step to x2c-QZVPPall with diffuse functions, without extrapolating. Whatever the cluster leaves out, such as most of a molecule's binding by dispersion, stays the hybrid's. As a test of the cut, the change from r²SCAN+rVV10 to HSE06-D3(BJ) in the barrier differs by 0.09 eV between cluster and slab, or 2% of that value. In six steps of deposition, ωB97M-V's values on a cluster lay a mean 0.07 eV (6%) from its values on the whole slab in our DFT code, mostly binding more, and 0.19 eV (25%) for one adsorption.", "zero_point_terms": "They are harmonic, from the vibrations of 12 atoms at and around the reacting bonds, with all the others held. DFT's are from central differences of 0.03 Å, which soften the turning of an X–H, so that a free H₂'s or HF's reads up to about 200i cm⁻¹. "}, "known_errors": ["Where 17 saddles from the same search were set against experiments, mostly for small molecules on silicon and metals, r²SCAN+rVV10's energy from the gas was off by 0.38 eV on average (70% of their mean size), and too low in 16. Against seven measured activation energies of eliminations from silanes, halodisilanes and germanes in the gas, r²SCAN+rVV10 with zero-point terms was off by 0.18 eV on average (8%), and missed our mark on the changes between like reactions (0.28 eV off, or about 100% of their mean size). On those molecules ωB97M-V (7%) and CCSD(T) (5%) met our marks. The highest step of one atom's removal didn't predict the measured activation energies of eight whole etches of Si and SiO₂, and missed our mark. Three of those, all by halogens or their atoms, had a stage for which no path to a stable product was found, and the other five were off by 0.8 eV on average (about 80%). These checks, and any counts of repeated searches, are from calculations in our DFT code, another code. The quickest 26 of 28 steps that were searched afresh in both codes had the same sort of outcome, though in one a search found only a part of the path. Their r²SCAN+rVV10 barriers and other energies differed by a mean 0.018 eV (under 2%), and by at most 0.05 eV but for two reaction energies (0.13 and 0.28 eV), whose searches probably found different products. The other 2 weren't compared.", "In a random 44 steps with a whole barrier, a harder search from another seed moved that by a mean 0.04 eV (3%), and lowered no highest saddle by over 0.05 eV, but in two it found only a barrier 0.3 or 0.5 eV (5 or 48%) higher. Of eight with a partial or stray path, it lowered one by 1.05 eV (75% of those barriers' mean). Of 11 with no barrier, it gave a saddle in one. ", "Energies are electronic ones, extrapolated to no smearing, with no zero-point, thermal or entropy terms and no spin–orbit coupling. They hold for this slab and coverage, and the slab's size wasn't varied for this case."], "reacting_bonds": {"mechanism_searched": "The reacting C atom gains F, and the C atom from which it parts gains H.", "site_and_mechanism": "directly", "bonds_to_form": ["C81–F129", "C80–H130"], "bonds_to_break": ["F129–H130", "C81–C80"]}, "outcome": "One saddle was found on the path.", "values": [{"quantity": "barrier", "definition": "The energy of the saddle less that of the path's start.", "eV": {"r²SCAN+rVV10": 5.48, "CCSD(T) on a cluster": 5.89, "HSE06-D3(BJ)": 5.69, "rev-vdW-DF2": 5.37, "RPBE": 5.72, "ωB97M-V on a cluster": 5.76}, "agreement": "The slab's 3 methods with dispersion span 0.32 eV, or 6% of r²SCAN+rVV10's value.", "zero_point_term_to_add_eV": {"r²SCAN+rVV10": 0.1}}, {"quantity": "saddle's energy from the gas", "definition": "The energy of the saddle less that of the reactants apart. It's negative where the saddle lies below the gas's level.", "eV": {"r²SCAN+rVV10": 5.35, "CCSD(T) on a cluster": 5.81, "HSE06-D3(BJ)": 5.59, "rev-vdW-DF2": 5.27, "RPBE": 5.75, "ωB97M-V on a cluster": 5.66}, "agreement": "The slab's 3 methods with dispersion agree on the sign, and span 0.32 eV, or 6% of r²SCAN+rVV10's value. RPBE, without dispersion, has the same sign as r²SCAN+rVV10.", "zero_point_term_to_add_eV": {"r²SCAN+rVV10": 0.11}}, {"quantity": "reverse barrier", "definition": "The energy of the saddle less that of the path's end.", "eV": {"r²SCAN+rVV10": 0.34, "CCSD(T) on a cluster": 0.66, "HSE06-D3(BJ)": 0.52, "rev-vdW-DF2": 0.26, "RPBE": 0.19, "ωB97M-V on a cluster": 0.61}, "agreement": "The slab's 3 methods with dispersion span 0.26 eV, or 76% of r²SCAN+rVV10's value.", "zero_point_term_to_add_eV": {"r²SCAN+rVV10": -0.12}}, {"quantity": "adsorption energy", "definition": "The energy of the path's start less that of the reactants apart. It's negative where the gas binds, before it reacts. Only places near the reacting sites were searched.", "eV": {"r²SCAN+rVV10": -0.13, "CCSD(T) on a cluster": -0.08, "HSE06-D3(BJ)": -0.11, "rev-vdW-DF2": -0.1, "RPBE": 0.03, "ωB97M-V on a cluster": -0.1}, "agreement": "The slab's 3 methods with dispersion agree on the sign, and span 0.03 eV, or 23% of r²SCAN+rVV10's value.", "zero_point_term_to_add_eV": {"r²SCAN+rVV10": 0.01}}, {"quantity": "reaction energy", "definition": "The energy of the path's end less that of the reactants apart. It's negative where the step releases energy. The product is the minimum in which this path ends, and may not be the lowest.", "eV": {"r²SCAN+rVV10": 5.0, "CCSD(T) on a cluster": 5.15, "HSE06-D3(BJ)": 5.06, "rev-vdW-DF2": 5.01, "RPBE": 5.56, "ωB97M-V on a cluster": 5.06}, "agreement": "The slab's 3 methods with dispersion agree on the sign, and span 0.06 eV, or 1% of r²SCAN+rVV10's value. RPBE, without dispersion, has the same sign as r²SCAN+rVV10.", "zero_point_term_to_add_eV": {"r²SCAN+rVV10": 0.23}}], "rate_constants": {"about": "log₁₀ of rates in s⁻¹ over one saddle at one site, by harmonic transition-state theory. Each takes its method's energies, and r²SCAN+rVV10's quantum vibrations of the atoms that the zero-point terms cover, with those under 50 cm⁻¹ raised to that. The spread is that of the methods with dispersion. It isn't the whole error, since tunnelling, other paths, anharmonic motion and the other atoms' entropy are left out. None is given where a barrier is too low for the theory, or from a molecule that the method binds by under 3kT. They haven't been checked against measurements, and aren't rates of growth or etching.", "tables": [{"of": "From the gas over the saddle. It's for a free site and an ideal gas at 1 Torr, and holds while adsorbed molecules mostly desorb again. None is given where they would mostly fill the site.", "rates": [{"celsius": 25, "log10_per_second": {"r²SCAN+rVV10": -89.3, "CCSD(T) on a cluster": -97.2, "HSE06-D3(BJ)": -93.4, "rev-vdW-DF2": -88.0, "RPBE": -96.2, "ωB97M-V on a cluster": -94.7}, "spread_in_decades": 9.2}, {"celsius": 250, "log10_per_second": {"r²SCAN+rVV10": -49.8, "CCSD(T) on a cluster": -54.3, "HSE06-D3(BJ)": -52.1, "rev-vdW-DF2": -49.1, "RPBE": -53.7, "ωB97M-V on a cluster": -52.9}, "spread_in_decades": 5.2}, {"celsius": 600, "log10_per_second": {"r²SCAN+rVV10": -28.7, "CCSD(T) on a cluster": -31.4, "HSE06-D3(BJ)": -30.1, "rev-vdW-DF2": -28.3, "RPBE": -31.1, "ωB97M-V on a cluster": -30.6}, "spread_in_decades": 3.1}]}, {"of": "From the path's start over the saddle. The molecule can desorb instead, so this doesn't rank gases by how readily they react.", "rates": [{"celsius": 25, "log10_per_second": {"r²SCAN+rVV10": -83.5, "CCSD(T) on a cluster": null, "HSE06-D3(BJ)": -87.2, "rev-vdW-DF2": -81.7, "RPBE": null, "ωB97M-V on a cluster": -88.3}}]}, {"of": "Backwards from the path's end over the saddle.", "rates": [{"celsius": 25, "log10_per_second": {"r²SCAN+rVV10": 9.1, "CCSD(T) on a cluster": 3.7, "HSE06-D3(BJ)": 6.0, "rev-vdW-DF2": 10.5, "RPBE": 11.6, "ωB97M-V on a cluster": 4.6}, "spread_in_decades": 6.8}, {"celsius": 250, "log10_per_second": {"r²SCAN+rVV10": 11.0, "CCSD(T) on a cluster": 7.9, "HSE06-D3(BJ)": 9.3, "rev-vdW-DF2": 11.8, "RPBE": null, "ωB97M-V on a cluster": 8.5}, "spread_in_decades": 3.9}, {"celsius": 600, "log10_per_second": {"r²SCAN+rVV10": 12.1, "CCSD(T) on a cluster": 10.2, "HSE06-D3(BJ)": 11.0, "rev-vdW-DF2": null, "RPBE": null, "ωB97M-V on a cluster": 10.6}}]}]}, "notes": ["A separate search over sites and conformers found no product of this equation alone that lies more than 0.05 eV below this path's."], "states": {"about": "All of these are r²SCAN+rVV10's, unless a key names another method. An atom's number is its place in the cell, and a bonded neighbour is any atom within about 1.3 times the sum of the covalent radii, which at a saddle can be a mere contact. Energies count from the surface before the step, with any arriving gas far away. An imaginary wavenumber is from DFT's curvature along a direction that the optimiser's model gave, so its size is roughly a lower limit. Stiff vibrations are the harmonic ones above 1300 cm⁻¹, of the atoms around the reacting bonds alone. A slab's gap and edges are those of the whole thin slab at its k-points, surface states and underside included, so they aren't the material's own. Those points omit Γ, so they can overstate even the slab's gap, and serve only to compare states. Where a molecule has no bound empty level, its LUMO is a state of its box. The dipole is the whole cell's, and is positive where its positive end is on top. Bader's charges are from VASP's smooth valence density, in basins that critic2 found, and in tests lay up to 0.23 e from those of our DFT code (about 6% of Si's, and 10% of H's). ", "in_order": [{"state": "the surface before the step", "is": "a minimum", "lengths_Å": {"C81–C80": 1.53}, "stiff_vibrations_per_cm": [1304, 1318, 1353, 2923, 2924, 2933], "bonded_neighbours_Å": {"C80": "C81 1.53, C96 1.53, C84 1.53, C52 1.55", "C81": "H113 1.11, C65 1.53, C80 1.53, C77 1.53"}, "bader_charges_e": {"C80": 0.02, "C81": 0.0}, "gap_eV": {"r²SCAN+rVV10": 3.38, "HSE06-D3(BJ)": 3.73}, "band_edges_from_the_vacuum_eV": {"r²SCAN+rVV10": {"highest_filled": -3.98, "lowest_empty": -0.61}, "HSE06-D3(BJ)": {"highest_filled": -4.41, "lowest_empty": -0.68}}, "dipole_e_Å": -0.03}, {"state": "the arriving gas", "is": "a molecule of HF", "lengths_Å": {"F129–H130": 0.92}, "stiff_vibrations_per_cm": [4055], "bonded_neighbours_Å": {"F129": "H130 0.92", "H130": "F129 0.92"}, "bader_charges_e": {"F129": -0.77, "H130": 0.77}, "homo_lumo_gap_eV": {"r²SCAN+rVV10": 9.72, "HSE06-D3(BJ)": 10.73}}, {"state": "the path's start", "is": "a minimum", "energy_eV": -0.13, "lengths_Å": {"C81–F129": 3.7, "C80–H130": 3.07, "F129–H130": 0.93, "C81–C80": 1.53}, "stiff_vibrations_per_cm": [1302, 1303, 1350, 2855, 2929, 2936, 3908], "bonded_neighbours_Å": {"C80": "C81 1.53, C84 1.53, C96 1.53, C52 1.55", "C81": "H113 1.11, C65 1.53, C77 1.53, C80 1.53", "F129": "H130 0.93", "H130": "F129 0.93"}, "bader_charges_e": {"C80": 0.01, "C81": 0.03, "F129": -0.78, "H130": 0.75, "sum over the atoms from the gas": -0.03}, "gap_eV": {"r²SCAN+rVV10": 3.41, "HSE06-D3(BJ)": 3.77}, "dipole_e_Å": -0.36}, {"state": "the saddle", "is": "a saddle", "energy_eV": 5.35, "lengths_Å": {"C81–F129": 1.82, "C80–H130": 1.06, "F129–H130": 1.86, "C81–C80": 2.39}, "angles_deg": {"H130–F129–C81": 43, "C80–C81–F129": 74, "F129–H130–C80": 121, "C81–C80–H130": 4}, "imaginary_wavenumber_per_cm": 415, "bonded_neighbours_Å": {"C80": "H130 1.06, C84 1.49, C96 1.49, C52 1.51", "C81": "H113 1.07, H130 1.34, C65 1.52, C77 1.52", "F129": "none", "H130": "C80 1.06, C81 1.34"}, "bader_charges_e": {"C80": 0.07, "C81": 0.16, "F129": -0.64, "H130": -0.04, "sum over the atoms from the gas": -0.68}, "gap_eV": {"r²SCAN+rVV10": 2.56, "HSE06-D3(BJ)": 3.49}, "dipole_e_Å": -0.38}, {"state": "the path's end", "is": "a minimum", "energy_eV": 5.0, "lengths_Å": {"C81–F129": 1.43, "C80–H130": 1.03, "F129–H130": 1.91, "C81–C80": 2.48}, "bonded_neighbours_Å": {"C80": "H130 1.03, C52 1.50, C96 1.50, C84 1.50", "C81": "H113 1.08, F129 1.43, C77 1.57, C65 1.57", "F129": "C81 1.43", "H130": "C80 1.03"}, "bader_charges_e": {"C80": 0.07, "C81": 0.52, "F129": -0.66, "H130": -0.04, "sum over the atoms from the gas": -0.7}, "gap_eV": {"r²SCAN+rVV10": 3.39, "HSE06-D3(BJ)": 3.8}, "dipole_e_Å": -0.15}]}, "structures": {"about": "Positions in Å of the reacting groups and the atoms that hold them, with the vacuum along +z. The minima and saddles are r²SCAN+rVV10's. The slab is periodic in its plane, so two bonded atoms may be printed a cell apart.", "the path's start": "C52 1.26 3.63 9.67; C65 2.52 5.81 11.22; C77 0.00 5.81 11.22; C80 1.26 3.63 11.22; C81 1.26 5.08 11.70; C84 2.52 2.90 11.70; C96 0.00 2.90 11.70; H113 1.26 5.11 12.81; F129 1.25 3.61 15.08; H130 1.26 4.04 14.26", "the saddle": "C52 1.26 3.60 9.65; C65 2.53 5.89 11.30; C77 -0.02 5.89 11.30; C80 1.26 3.42 11.15; C81 1.26 5.62 12.08; C84 2.52 2.84 11.68; C96 -0.01 2.84 11.68; H113 1.26 6.21 12.98; F129 1.26 4.47 13.49; H130 1.26 4.36 11.63", "the path's end": "C52 1.26 3.57 9.62; C65 2.53 5.90 11.36; C77 -0.02 5.90 11.36; C80 1.26 3.45 11.11; C81 1.26 5.66 12.25; C84 2.52 2.86 11.67; C96 0.00 2.86 11.67; H113 1.26 6.44 12.99; F129 1.26 4.61 13.23; H130 1.26 4.46 11.33"}, "run_times": ["search for the step's paths with the learned potential PET-MAD and D3(BJ) (130 atoms): 4,083 s on 16 vCPUs (Intel Xeon).", "starts for a second search with the learned potential PET-MAD and D3(BJ) (130 atoms): 359 s on 8 vCPUs (AMD EPYC).", "searches for saddles and their ends with a learned potential, and not DFT (130 atoms): 71 s on one shared H100.", "single points on a second search's paths with the learned potential PET-MAD and D3(BJ) (130 atoms): 37 s on 4 vCPUs (AMD EPYC).", "search for the lowest product with the learned potential PET-MAD and D3(BJ) (130 atoms): 410 s on 16 vCPUs (AMD EPYC).", "first guesses at the step's saddles with the learned potential PET-MAD and D3(BJ) (130 atoms): 265 s on 16 vCPUs (AMD EPYC).", "relaxations with a learned potential, and not DFT (130 atoms): 36 s on one shared H100.", "checks of the proposed structures with the learned potential PET-MAD and D3(BJ) (130 atoms): 26 s on 8 vCPUs (AMD EPYC).", "single points of a molecule or a capped cluster in HSE06-D3(BJ), ωB97M-V, r²SCAN+rVV10, in a triple-zeta basis, in PySCF, 5 runs (2 to 25 atoms): 10 to 315 s each on 8 vCPUs (AMD EPYC, Intel Xeon).", "CCSD(T) of a molecule or a capped cluster in a triple-zeta basis, with MP2 in a quadruple-zeta one, in PySCF, 2 runs (2 to 23 atoms): 10 to 648 s each on 8 vCPUs (AMD EPYC, Intel Xeon).", "CCSD(T) of a molecule or a capped cluster in a triple-zeta basis, with MP2 in a quadruple-zeta one, in PySCF, 3 runs (25 atoms): 358 to 887 s each on 16 vCPUs (AMD EPYC)."]}